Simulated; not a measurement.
{"formula": "Ag2Ga2TeS3", "space_group": "C2", "property": "refractive index and optical absorption", "method": {"name": "r²SCAN by independent particles, moved to HSE06's gap, without excitons, local fields, phonons or spin–orbit coupling", "program": "dft", "known_error": "In our tests on 54 crystals with direct gaps over 1.2 eV, it missed the refractive index measured below the gap by 3% on average, while Abbe numbers were about a quarter too high, and absorption near the edge was often only half the measured."}, "notes": ["If p, d or f levels of Te form a band edge, spin–orbit coupling mixes them, which can shrink the spread between polarisations.", "The onsets share the error of HSE06's gap. In our tests on 80 compounds of Cu or Ag, HSE06 missed the measured gap by 0.35 eV on average, and was usually too narrow.", "The remaining notes are on the crystal's structure and ground state.", "r²SCAN puts Cu's and Ag's filled d levels too high, so such a compound's gap is typically 0.6 to 1.1 eV too narrow, and can close."], "caution": "Some of these results are doubtful; see the notes after them.", "values": {"refractive_index_at_long_wavelengths": 2.59, "electronic_permittivity": 6.69, "refractive_index_at_589_nm": 2.89, "refractive_index_at_589_nm_by_polarisation": {"at 16° from a": 2.81, "along b": 2.92, "at 44° from c": 2.93}, "birefringence_at_long_wavelengths": 0.09, "birefringence_at_589_nm": 0.122, "abbe_number": null, "onset_of_direct_absorption_at_1_per_μm_eV": 2.06, "onset_above_band_gap_eV": 0.14, "onset_of_direct_absorption_at_10_per_μm_eV": 3.12, "direct_absorption_at_589_nm_per_μm": 1.4, "efficiency_of_an_ideal_solar_cell_0.5_μm_thick_by_direct_absorption_percent": 20.7}, "structure": {"cell": {"a": 12.137, "b": 5.794, "c": 6.043, "beta": 117.6}, "sites": [["Ag", "4c", 0.1429, 0, 0.8713], ["Ga", "4c", 0.1291, 0.458, 0.3925], ["Te", "2a", 0, 0.7061, 0], ["S", "2b", 0, 0.2491, 0.5], ["S", "4c", 0.2499, 0.7134, 0.704]], "relaxed_in": "r²SCAN", "starting_structure": "a calculated one, made by putting other elements into a structure from the Materials Project or the Crystallography Open Database and relaxing it with the learned potential PET-OMat"}, "ground_state": {"method": "r²SCAN", "program": "dft", "energy_above_hull_meV_per_atom": 25, "magnetic_order": "none"}, "notes_on_the_results": {"notes": ["Every transition is moved up by 0.58 eV, which makes the least direct gap 1.91 eV, as in HSE06. That is also its band gap.", "The transition across r²SCAN's least direct gap, at Γ, is allowed: its Kane energy 2|p|²/m is 2.5 eV, as a mean over polarisations.", "Some polarisation reaches 1 per μm at 1.94 eV, and at 2.32 eV all of them do, a spread of 0.39 eV.", "Up to 9 eV, the mean ε₂, smoothed, has a peak of 8.6 at 6.9 eV.", "Light of 589 nm lies above the direct gap, so the index there is the real part of a complex one, which we haven't tested and which can change fast with the wavelength. The mean index rises by 0.1521 from 656 to 486 nm, for an Abbe number of 12.4, which doesn't count, since the crystal absorbs at or near those wavelengths.", "Sunlight (AM1.5G) offers 16.6 mA/cm² above the band gap of 1.91 eV, of which a film 500 nm thick on a mirror, with no reflection at its front, absorbs 14.0. With only the radiative loss of a perfect absorber with that gap, a film's efficiency would be 20.7%."]}, "run_times": {"this_property": ["HSE06 single point with band energies (8 atoms, 75 k-points, bands at 3 k-points): 70 s on 16 vCPUs (Intel Xeon).", "r²SCAN single point with independent-particle optics, 2 runs (8 atoms, 96 k-points): 23 s (1 k-point for the optics, 13 empty bands) and 7.4 min (36 empty bands) on 4 vCPUs (AMD EPYC).", "Together these used 50 vCPU-minutes."]}}